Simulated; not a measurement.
{"title": "On α-cristobalite SiO₂(101) with 4.9 F per nm², one Si atom takes 1 acnac in exchange for the surface's halide", "sort": "ligand exchange", "process": "A model of a step in thermal atomic layer etching. Materials and reagents are varied systematically, so this pair needn't be a known or workable etch.", "surface": "α-cristobalite SiO₂(101) with 4.9 F per nm². The reacting atom is one of the top Si atoms, chosen for its bonds to F. It starts with 3 O and 1 F as neighbours, of which 1 F is terminal.", "notation": "Each energy is that of its equation's right side less the left, so it's negative where energy is released. What isn't in square brackets is a gas. acnac is 4-iminopent-2-en-2-olate.", "series": [{"series": "On fluorides and fluorinated surfaces, a metal atom takes 1 acnac in exchange for the surface's halide", "what_changes": "the surface", "here": "α-cristobalite SiO₂(101) with 4.9 F per nm²"}, {"series": "On α-cristobalite SiO₂(101) with 4.9 F per nm², one Si atom takes 1 of an anionic ligand in exchange for the surface's halide", "what_changes": "the ligand", "here": "acnac"}], "method": {"slab": "The slab was cut from the bulk crystal, with two sheets of tetrahedra. Its lowest layers are held at the bulk's places, and their cut bonds are capped with H. Its top was annealed with the learned potential PET-MAD-S 1.6, and r²SCAN+rVV10 then chose among several forms. For this record DFT relaxed all but the 40 held atoms of the slab's 104 (Si₃₂H₈O₅₆F₈), in a periodic cell of 12.86 by 12.86 Å at 99° (1.63 nm²) that is 27.5 Å high.", "dft": "Plane-wave PAW DFT in our DFT code, with a cutoff of 570 eV (around which the plane waves fade out), the Γ point alone, Gaussian smearing of 0.02 eV and a dipole correction. Each gas is one molecule in a box, at the same cutoff. Structures were converged on r²SCAN+rVV10's own forces, to 0.03 eV/Å unless a doubt says otherwise, by our optimiser, in which a learned potential only chooses the next point. Each energy is then a single point with a search for lower electronic states, magnetic ones included. The values in HSE06-D3(BJ), rev-vdW-DF2, RPBE and ωB97M-V are such single points on r²SCAN+rVV10's structures, and not those methods' own minima or saddles. RPBE has no dispersion term, so can put a state that dispersion binds, as it does a large adsorbed molecule, far too high.", "search": "Each changed surface was searched with the potential PET-MAD-S 1.6, learned from r²SCAN without spin, with D3(BJ) added, in 144 relaxations from random starts, short hot dynamics, ligands placed anew and hops of anions. Only forms in which every ligand is whole and bonded to the reacting atom, and no other metal atom has moved by over 1.6 Å, were counted. Molecules' shapes and spins were searched with the learned potential OrbMol-v2. DFT relaxed the lowest one or few of each, and its own lowest is given. A lower form may exist."}, "known_errors": ["This sort missed our check against the temperatures at which chlorosilanes and TiCl₄ begin to etch fluoride powders, which tests only an order. Over 17 cases, the energy of an atom's whole removal from one flat face in r²SCAN+rVV10 put 28 of 38 like pairs (74%) in the measured order, where the mark was 75% and chance gives 50%. Those cases rest on seven slabs, and no other ligand or sort of surface was tested.", "A search with twice the effort and another seed led DFT to a form of one of the changed surfaces over 0.1 eV lower in 11 of 46 repeated cases (by up to 1.33 eV). Those repeats were made without any deeper search. On halides, slabs with 1.5 to 2.1 times the atoms changed 12 cases' energies by 0.076 eV on average (2.1% of their mean size), and by at most 0.22. VASP, on the same structures and where it found the same total moments, changed 26 cases' energies by 0.035 eV on average (1.3% of their mean size), and by at most 0.18. A finer k-mesh changed 24 cases' energies by 0.007 eV on average (0.2% of their mean size), and by at most 0.08.", "With two or more ligands on the atom, one search alone can miss a far lower form. ", "Molecules and crystals passed our check of the changes between like cases, against measured or tabulated enthalpies, which include the vibrations that these energies lack. r²SCAN+rVV10's mean errors, with their shares of the enthalpies' mean size, were 0.17 eV (5%) for 19 sublimations of halides, 0.10 eV (9%) for 13 gaseous dimers and adducts, 0.31 eV (33%) for 9 gas reactions that each exchange two to four F for Cl (half of it from InF₃ alone) and 0.33 eV (35%) for 4 reactions that form gaseous acetylacetonates. In the first two groups its values mostly lie above the enthalpies. On r²SCAN+rVV10's structures the four shares were 4, 8, 50 and 52% in HSE06-D3(BJ); 11, 10, 39 and 46% in rev-vdW-DF2; 43, 42, 41 and 53% in RPBE; 4, 5, 35 and 24% in ωB97M-V.", "Energies are electronic ones, extrapolated to no smearing, with no zero-point, thermal or entropy terms and no spin–orbit coupling. They hold for this slab and coverage, and the slab's size wasn't varied for this case.", "These are differences between minima. No barrier was calculated, nor any decomposition of the ligands, and each gas is the one written molecule, though some would condense or form larger ones."], "values": [{"quantity": "energy to take up the last ligand from its acid", "definition": "[the starting surface] + Hacnac → [the surface with 1 acnac on its Si atom and 1 F fewer] + HF", "eV": {"r²SCAN+rVV10": 0.29, "HSE06-D3(BJ)": 0.2, "rev-vdW-DF2": 0.29, "RPBE": 1.01, "ωB97M-V": 0.2}, "agreement": "The 4 methods with dispersion agree on the sign, and span 0.09 eV, or 31% of r²SCAN+rVV10's value. RPBE, without dispersion, has the same sign as r²SCAN+rVV10."}], "states": {"about": "All of these are r²SCAN+rVV10's, unless a key names another method. An atom's number is its place in the cell, and a bonded neighbour is any atom within about 1.3 times the sum of the covalent radii. A slab's gap and edges are those of the whole thin slab at its k-points, surface states and underside included, so they aren't the material's own. The dipole is the whole cell's, and is positive where its positive end is on top. Numbers differ from state to state. Positions are those of the reacting atom, its ligands and their bonded neighbours, or of the atoms around a vacancy, with the vacuum along +z.", "each": [{"state": "the starting surface", "formula": "Si₃₂H₈O₅₆F₈", "bonded_neighbours_Å": {"Si82": "F102 1.57, O86 1.61, O80 1.61, O58 1.62"}, "bonds_that_tie_it_to_the_surface_Å": {"Si82": [1.61, 1.61, 1.62]}, "bader_charges_e": {"Si82": 3.37}, "gap_eV": {"r²SCAN+rVV10": 7.07, "HSE06-D3(BJ)": 8.23}, "band_edges_from_the_vacuum_eV": {"r²SCAN+rVV10": {"highest_filled": -9.39, "lowest_empty": -2.32}, "HSE06-D3(BJ)": {"highest_filled": -10.29, "lowest_empty": -2.06}}, "dipole_e_Å": -1.07, "positions_Å": "O58 3.66 1.54 11.73; O80 2.19 3.58 12.39; Si82 3.50 2.74 12.79; O86 4.80 3.69 12.83; F102 3.30 2.15 14.23"}, {"state": "the surface with 1 acnac on its Si atom and 1 F fewer", "formula": "Si₃₂C₅H₁₆NO₅₇F₇", "other_starts_relaxed_by_dft_lie_higher_by_eV": [0.0, 0.2], "bonded_neighbours_Å": {"Si82": "O80 1.64, O86 1.65, O58 1.73, O104 1.85, N110 1.78"}, "bonds_that_tie_it_to_the_surface_Å": {"Si82": [1.64, 1.65, 1.73]}, "ligands'_bonds_to_metal_atoms_Å": ["acnac: O104–Si82 1.85, N110–Si82 1.78"], "rise_from_its_starting_place_Å": 0.25, "bader_charges_e": {"Si82": 3.35, "O104": -1.33, "N110": -1.54, "sum over the ligands": -0.77}, "gap_eV": {"r²SCAN+rVV10": 3.77, "HSE06-D3(BJ)": 4.6}, "band_edges_from_the_vacuum_eV": {"r²SCAN+rVV10": {"highest_filled": -6.39, "lowest_empty": -2.62}, "HSE06-D3(BJ)": {"highest_filled": -6.88, "lowest_empty": -2.27}}, "dipole_e_Å": -0.03, "positions_Å": "O58 3.67 1.50 11.85; O80 2.27 3.52 12.34; Si82 3.53 2.75 13.05; O86 5.04 3.36 12.77; O104 3.43 4.02 14.38; C105 2.77 4.04 15.47; C106 2.64 5.36 16.13; C107 2.23 2.87 16.02; C108 2.45 1.64 15.42; C109 1.97 0.38 16.06; N110 3.11 1.52 14.26; H111 2.01 6.00 15.51; H112 2.19 5.29 17.12; H113 3.62 5.84 16.19; H114 1.68 2.92 16.94; H115 2.80 -0.30 16.21; H116 1.48 0.58 17.01; H117 1.26 -0.11 15.39; H118 3.19 0.56 13.96"}, {"state": "Hacnac", "formula": "C₅H₉NO", "bonded_neighbours_Å": {"H1": "N8 1.02"}, "bader_charges_e": {"H1": 0.51, "O2": -1.21, "N8": -1.28}}, {"state": "HF", "formula": "HF", "bonded_neighbours_Å": {"H1": "F2 0.92"}, "bader_charges_e": {"H1": 0.72, "F2": -0.72}}]}, "run_times": ["r²SCAN+rVV10 relaxation in our DFT code, with the learned potential PET-MAD choosing the steps, 4 runs (104 to 118 atoms): 38 to 337 s each on 16 vCPUs (AMD EPYC, Intel Xeon).", "r²SCAN+rVV10 single point in our DFT code, with a search for lower electronic states, 4 runs (104 to 118 atoms): 62 to 113 s each on 16 vCPUs (AMD EPYC, AMD EPYC 9755).", "search for low forms with the learned potential PET-MAD and D3(BJ) (104 atoms): 2,280 s on 32 vCPUs (AMD EPYC).", "rev-vdW-DF2 single point in our DFT code, with a search for lower electronic states, 2 runs (104 to 118 atoms): 32 to 362 s each on 16 vCPUs (AMD EPYC, Intel Xeon).", "RPBE single point in our DFT code, with a search for lower electronic states, 2 runs (104 to 118 atoms): 24 to 67 s each on 16 vCPUs (AMD EPYC, Intel Xeon).", "HSE06-D3(BJ) single point in our DFT code, with a search for lower electronic states (104 atoms): 127 s on 16 vCPUs (AMD EPYC).", "ωB97M-V single point in our DFT code, with a search for lower electronic states (104 atoms): 360 s on 16 vCPUs (AMD EPYC).", "search for low forms with the learned potential PET-MAD and D3(BJ) (118 atoms): 1,410 s on 16 vCPUs (Intel Xeon).", "HSE06-D3(BJ) single point in our DFT code, with a search for lower electronic states (118 atoms): 16 s on one H100.", "ωB97M-V single point in our DFT code, with a search for lower electronic states (118 atoms): 38 s on one H100.", "search for a molecule's low forms with the learned potential OrbMol-v2, 2 runs (2 to 16 atoms): 16 to 68 s each on 8 vCPUs (AMD EPYC, Intel Xeon).", "r²SCAN+rVV10 relaxation of a molecule in our DFT code, with the learned potential OrbMol-v2 choosing the steps, 2 runs (2 to 16 atoms): 12 to 30 s each on 16 vCPUs (AMD EPYC).", "r²SCAN+rVV10 single point of a molecule in our DFT code, with a search for lower electronic states, 2 runs (2 to 16 atoms): 32 to 53 s each on 8 vCPUs (AMD EPYC).", "rev-vdW-DF2 single point of a molecule in our DFT code, with a search for lower electronic states, 2 runs (2 to 16 atoms): 18 to 33 s each on 8 vCPUs (AMD EPYC).", "RPBE single point of a molecule in our DFT code, with a search for lower electronic states, 2 runs (2 to 16 atoms): 9 to 18 s each on 8 vCPUs (AMD EPYC).", "HSE06-D3(BJ) single point of a molecule in our DFT code, with a search for lower electronic states (16 atoms): 19 s on one H200.", "ωB97M-V single point of a molecule in our DFT code, with a search for lower electronic states (16 atoms): 20 s on one H200.", "HSE06-D3(BJ) single point of a molecule in our DFT code, with a search for lower electronic states (2 atoms): 19 s on 8 vCPUs (AMD EPYC).", "ωB97M-V single point of a molecule in our DFT code, with a search for lower electronic states (2 atoms): 66 s on 8 vCPUs (AMD EPYC)."]}